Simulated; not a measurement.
{"formula": "Ta3Al2C", "space_group": "P4_132", "property": "dilute substitutional solute", "of": {"solute": "Cu"}, "method": {"name": "r²SCAN supercell, relaxed in a fixed cell and corrected for its strain", "program": "dft", "known_error": "In pure non-magnetic metals, plain r²SCAN missed 22 measured heats of solution by 0.13 eV on average and up to 0.5, 32 changes of volume by 0.6 Å³ and up to 3.8, with transition metals' the worst, and 18 bindings with a vacancy by 0.07 eV and up to 0.2, and all three heats at saturation were 0.3 to 0.7 eV too high; no compound was checked."}, "notes": ["One atom of Cu took the place of one of Al or Ta or C in a supercell of 48 atoms that repeats every 10.0 Å, and the atoms were relaxed in the fixed cell. Each of three unlike sites was calculated.", "The values leave out spin–orbit coupling."], "structure": {"cell": {"a": 7.059}, "sites": [["Ta", "12d", 0.125, 0.2049, 0.4549], ["Al", "8c", 0.0704, 0.0704, 0.0704], ["C", "4a", 0.375, 0.375, 0.375]], "relaxed_in": "r²SCAN", "starting_structure": "a calculated one from the Materials Project"}, "values": {"replaces": "Al", "heat_of_solution_from_its_element_eV": -0.23, "chemical_potential_of_the_replaced_atom_for_that_heat_from_its_element_eV": -0.42, "heat_of_solution_at_saturation_eV": 0.56, "change_of_volume_Å3_per_solute_atom": -2.0}, "ground_state": {"method": "r²SCAN", "program": "dft", "energy_above_hull_meV_per_atom": 0, "magnetic_order": "none"}, "notes_on_the_results": {"notes": ["Its heat of solution on Al is −0.23 eV, counted from fcc Cu (space group Fm-3m), so dissolving it gives off heat. That is for the growth of the host that favours the solute most, with a chemical potential, counted from the element at 0 K, of −0.42 eV for Al, in equilibrium with solid Ta₂Al from the Materials Project and solid Ta₂C from the Materials Project. The heat would be 2.21 eV on Ta and 2.74 eV on C, in the growth that favours each. So those differences needn't be site preferences. The Cu prefers the site of Al to that of Ta by 2.50 eV where the host is grown poorest in Al, the site of Al to that of Ta by 2.41 eV where it is poorest in Ta, and the site of Al to that of Ta by 2.48 eV where it is poorest in C. At saturation the heat on Al is 0.56 eV, with chemical potentials, counted from the elements at 0 K, of −0.76 eV for Cu and −0.39 eV for Al, in equilibrium with solid Ta₂C from the Materials Project and solid Ta₂CuAl₃ from Alexandria. That heat depends on how stable solid Ta₂CuAl₃ really is, for which only a predicted structure was used. The higher the heat at saturation, the less dissolves.", "With the Cu on Al, relaxing moves the nearest atoms: 3 Al by 0.12 Å inwards; 9 Ta by 0.01 Å outwards on average. The Cu stays on the site, and as nearest neighbours has 3 Al at 2.50 Å and 9 Ta at 2.91 to 3.03 Å. By the cell's stress and the host's bulk modulus, each atom of Cu would shrink the crystal by 2.0 Å³, or 14% of a mean atom's volume. The Cu has next to no moment.", "On Ta the Cu would change the volume by −3.4 Å³, and has 2 C at 2.15 Å. On C it would change the volume by +15.0 Å³, and has 6 Ta at 2.39 Å.", "No site between the atoms was calculated. Each cell was relaxed again after the Cu had been pushed 0.3 Å off its place, so that no symmetry could hold it. That gained no more than 0.02 eV. A lower form may still have been missed. Zero-point motion and the entropy of vibrations are left out."]}, "run_times": {"this_property": ["Choice of a supercell: 2 s on 16 vCPUs (AMD EPYC).", "r²SCAN single point (24 atoms, 432 k-points): 13 s on 16 vCPUs (AMD EPYC).", "r²SCAN single point, 8 runs: from 11 s (24 atoms, 432 k-points) to 95 s (48 atoms, 6×6×6 k-mesh) on 16 vCPUs (AMD EPYC), summing to 5.2 min.", "r²SCAN relaxation in a fixed cell, 9 runs (48 atoms, 3×3×3 k-mesh): from 21 s (5 steps) to 46 s (6 steps) on 16 vCPUs (AMD EPYC), summing to 4.7 min.", "Together these used 2.7 vCPU-hours.", "Its runs, timed or not, include those on the perfect crystal, but not any shared ones behind its elements' energies and its competing phases."]}}